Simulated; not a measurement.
{"formula": "Ca2YIn2", "space_group": "Pnma", "property": "orbital make-up of the electronic states", "method": {"name": "r²SCAN, with Löwdin's projections of the states", "program": "our DFT code", "known_error": "In our tests on 61 crystals, our DFT code and VASP agreed within 0.05 eV on a centre and 1 point on a share nine times in ten, but another choice of orbitals often changes a share by 10 to 60% of itself, and typically moves a centre by 0.1 eV, or by 0.3 for an early metal's d and 0.7 for a metal's p."}, "notes": ["Our DFT code projects the states on free atoms' orbitals, made orthogonal by Löwdin's method, and our own script averages over energy, so counts and shares are approximate.", "A shell's centre is the mean energy of the middle 80% of its filled states, over all its element's atoms, and its marks are the means around their 10% and 90% points. Its count includes its share of the bonds, so a formally empty shell has one too.", "Energies are from the Fermi level, and states are counted down to −17 eV. A shell may have gaps between its marks, so its centre is a mean and needn't be a level. Weight in a distant band can pull a mark far out, and the centre too.", "Densities of states are of both spins, and are converged to about 5%, except beside narrow peaks and in dips. Those at the Fermi level are averaged over about 0.1 eV, so beside a steep edge they take in its tail.", "The rest of the states lies in shells that aren't named, such as most elements' outer s, or in no orbital, as between the atoms. Most metals' empty p shells aren't projected on, so their neighbours' counts and shares take in part of that weight.", "The empty d shell of Ca is projected on for the shares, and not for the counts.", "The d shells of Ca and Y are wide enough to take in part of the neighbours' states, so their weight in the filled states and at the Fermi level can be too high.", "These states are calculated without spin–orbit coupling, which would split In 5p."], "structure": {"cell": {"a": 6.773, "b": 5.306, "c": 16.205}, "sites": [["Ca", "4c", 0.0318, 0.25, 0.1452], ["Ca", "4c", 0.1822, 0.25, 0.7301], ["Y", "4c", 0.3493, 0.25, 0.9534], ["In", "4c", 0.0525, 0.25, 0.3477], ["In", "4c", 0.3639, 0.25, 0.5432]], "relaxed_in": "r²SCAN", "starting_structure": "a calculated one from the Alexandria database"}, "values": {"filled_shells": {"Y 4d": {"electrons_per_atom": 2.0, "centre_eV": -1.64, "lower_mark_eV": -5.2, "upper_mark_eV": -0.2}, "In 5s": {"electrons_per_atom": 1.4, "centre_eV": -5.4, "lower_mark_eV": -6.7, "upper_mark_eV": -2.8}, "In 5p": {"electrons_per_atom": 2.9, "centre_eV": -1.51, "lower_mark_eV": -3.6, "upper_mark_eV": -0.4}}, "states_at_the_fermi_level_per_eV_per_atom": 0.55, "mean_states_per_eV_per_atom_in_ranges_from_the_fermi_level": {"−1.5 to 0 eV": 0.68, "−0.3 to 0 eV": 0.64, "0 to 0.3 eV": 0.52, "0 to 1.5 eV": 0.74}, "shares_at_the_fermi_level_percent": {"In 5p": 35, "Ca 3d": 29, "Y 4d": 28, "In 5s": 1, "the rest": 7}, "states_at_the_fermi_level_per_eV_per_atom_of_its_element": {"Ca 3d": 0.4, "Y 4d": 0.76, "In 5s": 0.015, "In 5p": 0.48}}, "ground_state": {"method": "r²SCAN", "program": "our DFT code", "energy_above_hull_meV_per_atom": 42, "magnetic_order": "none"}, "notes_on_the_results": {"notes": ["Within 1.5 eV of the Fermi level the density of states, per eV and atom and averaged over about 0.1 eV, is highest (1.28) at +1.45 eV. Within 1.5 eV of the Fermi level it is lowest (0.48) at +0.60 eV."]}, "run_times": {"this_property": ["Our DFT code, r²SCAN single point with density of states, 2 runs (20 atoms, 126 k-points, 520-point k-mesh for the density of states): 74 to 79 s each on 16 vCPUs (AMD EPYC).", "Of these, the runs added for the analysis of the shells (methods run: r²SCAN) used 21 vCPU-minutes.", "Of these, the runs added for the analysis of the Fermi level (methods run: r²SCAN) used 20 vCPU-minutes.", "A calculation may also rest on runs that weren't added for it."]}}